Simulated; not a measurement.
{"formula": "Fe2Ge3O8", "space_group": "C2/m", "property": "Bader charges", "method": {"name": "r²SCAN+U (U = 2.5 eV on Fe), with Bader's analysis of the density", "program": "our DFT code", "known_error": "In our tests on over 100 crystals, our DFT code's and VASP's mean charges of an element differed by 0.01 e in the median, and by about 0.3 e at most, in perchlorates, where our DFT code's match a calculation with all the electrons."}, "notes": ["A Bader charge is not an oxidation state: in a salt it's usually smaller, and in an alloy it also counts how the atoms share the space.", "Our own script averages the atoms' charges, and gives any maximum of the density on a bond between two like atoms of a non-metal or metalloid to those atoms.", "The remaining notes are on the crystal's structure and ground state.", "In our tests on oxides, the gap in r²SCAN with a U missed measured ones by 0.5 eV on average, and was about as often too wide as too narrow.", "r²SCAN+U can choose the wrong magnetic order, or give one to a crystal that really has none."], "values": {"mean_charges_e": {"Fe": 1.5, "Ge": 2.51, "O": -1.32}, "mean_basin_volumes_Å3": {"Fe": 10.8, "Ge": 6.1, "O": 12.2}}, "structure": {"cell": {"a": 10.103, "b": 5.729, "c": 4.903, "beta": 103.5}, "sites": [["Fe", "4i", 0.2861, 0, 0.8776], ["Ge", "2a", 0, 0, 0], ["Ge", "4h", 0, 0.2583, 0.5], ["O", "4i", 0.099, 0, 0.3753], ["O", "4i", 0.3962, 0, 0.593], ["O", "8j", 0.1102, 0.2247, 0.8705]], "relaxed_in": "r²SCAN+U (U = 2.5 eV on Fe)", "starting_structure": "a calculated one from the Alexandria database"}, "ground_state": {"method": "r²SCAN+U", "program": "our DFT code", "energy_above_hull_meV_per_atom": 36, "magnetic_order": "antiferromagnetic"}, "run_times": {"this_property": ["Our DFT code, r²SCAN+U single point with Bader charges (26 atoms, 160 k-points, spin-polarised): 40 s on 16 vCPUs (AMD EPYC)."]}}